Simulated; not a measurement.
{"formula": "TbCoO3", "space_group": "Pnma", "property": "dielectric response", "method": {"name": "r²SCAN+U (U = 2.3 eV on Co) perturbation theory, at 0 K", "program": "our DFT code", "known_error": "In our tests against measurements, in r²SCAN without a U, electronic permittivities over 5, in transition metals' compounds, were typically 16% too high (12 crystals), and static ones under 20 in those compounds were 13% off (10, mostly measured at room temperature); in oxides with 4f in the core, three electronic ones were within 7% and four static ones under 30 were 1 to 22% off."}, "notes": ["The indices and the reflectance, at normal incidence, hold well below the gap and above the vibrations, and the polarisability is by Clausius and Mossotti's relation. A single permittivity is a mean over directions, and the single index and the reflectance follow from the mean electronic permittivity. The principal indices are listed lowest first, and the birefringence is their spread.", "Tensors have x along a and y in the plane of a and b, and a Born tensor is that of the atom at its site's listed position, with a row for each direction of the field. An element's sites are numbered in the structure's order.", "The listed frequencies are harmonic, at Γ and transverse, with each degenerate set given once. Stability away from Γ wasn't calculated.", "The remaining notes are on the crystal's structure and ground state.", "Tb is calculated as trivalent, with its 4f electrons held in the core, so their moment and levels are left out. Its PAW file is pslibrary's, regenerated with an added f projector that was set by agreement with VASP.", "Tb's filled 4f level can really lie above the anions' bands, and narrow the gap greatly.", "In a compound of low-spin Fe, Co or Ni without moments, the gap in r²SCAN+U can be too wide as well as too narrow."], "caution": "The crystal's structure or ground state is in some doubt; see the notes after the results.", "structure": {"cell": {"a": 5.398, "b": 7.393, "c": 5.161}, "sites": [["Tb", "4c", 0.0655, 0.25, 0.4832], ["Co", "4a", 0, 0, 0], ["O", "4c", 0.4773, 0.25, 0.5923], ["O", "8d", 0.202, 0.5472, 0.6979]], "relaxed_in": "r²SCAN+U (U = 2.3 eV on Co)", "starting_structure": "a measured one from the Crystallography Open Database"}, "values": {"static_permittivity": 15.7, "electronic_permittivity": 6.52, "ionic_permittivity": 9.17, "refractive_index": 2.55, "principal_refractive_indices": [2.531, 2.539, 2.59], "birefringence": 0.059, "reflectance_below_the_gap": 0.191, "electronic_polarisability_Å3_per_formula_unit": 7.96, "static_permittivity_tensor": [[15.3, 0, 0], [0, 15.5, 0], [0, 0, 16.3]], "electronic_permittivity_tensor": [[6.71, 0, 0], [0, 6.4, 0], [0, 0, 6.45]], "born_charges_e": [{"site": "Tb", "mean": 3.96, "tensor": [[3.99, 0, 0.18], [0, 3.81, 0], [0.31, 0, 4.08]]}, {"site": "Co", "mean": 2.84, "tensor": [[3.05, -0.16, -0.58], [-0.4, 2.85, -0.71], [0.54, 0.8, 2.62]]}, {"site": "O1", "mean": -2.26, "tensor": [[-1.72, 0, -0.37], [0, -3.21, 0], [-0.31, 0, -1.86]]}, {"site": "O2", "mean": -2.27, "tensor": [[-2.66, 0.07, 0.75], [0.03, -1.73, -0.17], [0.73, -0.23, -2.42]]}], "infrared_active_frequencies_cm-1": [133, 144, 190, 195, 210, 217, 290, 317, 324, 338, 350, 356, 371, 375, 422, 448, 520, 529, 529, 534, 537, 555, 575, 584, 590], "permittivity_that_each_adds": [0.23, 0.01, 1.68, 1.54, 0.73, 0.0, 0.03, 0.35, 0.09, 0.21, 0.55, 0.13, 0.08, 0.03, 1.08, 0.0, 0.32, 0.2, 0.81, 0.0, 0.01, 0.23, 0.14, 0.59, 0.14], "other_optical_frequencies_cm-1": [101, 110, 111, 149, 151, 171, 175, 200, 260, 274, 285, 317, 318, 342, 348, 362, 417, 419, 433, 501, 507, 516, 518, 548, 560, 579, 584, 585, 595, 659, 671, 686], "highest_polar_longitudinal_frequency_cm-1": 691}, "ground_state": {"method": "r²SCAN+U", "program": "our DFT code", "energy_above_hull_meV_per_atom": 0, "magnetic_order_without_4f_moments": "none"}, "notes_on_the_results": {"notes": ["Of the 9.17 that the ions add to the mean permittivity, 1.68 comes from the vibration at 190 cm⁻¹ (kinetic energy 38% Tb, 38% Co and 24% O), 1.54 from that at 195 cm⁻¹ (39% Tb, 36% Co and 25% O) and 1.08 from that at 422 cm⁻¹ (70% O and 29% Co). The lowest vibration that adds 0.1 or more is at 133 cm⁻¹ (86% Tb), and adds 0.23. The polar vibrations' mean frequency, weighted by what each adds and taken over inverse squares, is 252 cm⁻¹.", "The lowest optical vibration's kinetic energy is 89% Tb, and the highest one's 100% O.", "The structure's symmetry forbids piezoelectricity.", "The remaining notes are on the crystal's structure and ground state.", "Learned potentials relaxed some other structures of this formula and put them higher, and DFT didn't calculate them, so one may still be lower."]}, "run_times": {"this_property": ["Our DFT code, r²SCAN+U DFPT Γ-point phonons, permittivity and Born charges with their ground state (20 atoms, 72 k-points, 288-point k-mesh for the field's response in a reduced basis): 11 min on 16 vCPUs (AMD EPYC)."]}}